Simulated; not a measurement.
{"formula": "YMoF6", "space_group": "R-3", "property": "orbital make-up of the electronic states", "method": {"name": "r²SCAN+U (U = 2.7 eV on Mo), with Löwdin's projections of the states", "program": "our DFT code", "known_error": "In our tests on eleven compounds of Cr to Ni, VASP's U, which acts on other orbitals than our DFT code's, gave the d states 1 to 9 points more of the valence edge, in one made the lowest empty state another band's, and moved the d states' centre up by up to 0.4 eV and the anion's p down by up to 0.6 in the five where those were compared, while another choice of orbitals often changes a share by 10 to 60% of itself."}, "notes": ["Our DFT code projects the states on free atoms' orbitals, made orthogonal by Löwdin's method, and our own script averages over energy, so counts and shares are approximate.", "A shell's centre is the mean energy of the middle 80% of its filled states, over all its element's atoms, and its marks are the means around their 10% and 90% points. Its count includes its share of the bonds, so a formally empty shell has one too.", "What a shell has below the lowest energy that is counted, as in the 2s bands of N, O and F, is left out, so its count can be short.", "Energies are from the valence-band top, and states are counted down to −12 eV. A shell may have gaps between its marks, so its centre is a mean and needn't be a level. Weight in a distant band can pull a mark far out, and the centre too.", "The U lowers the filled states of the shell that it acts on and raises the empty ones, so these figures depend on its size.", "The shares of the highest filled and the lowest empty state are means over any states that are degenerate with them. Those within 0.3 eV can differ, since a flatter band nearby can outweigh that state.", "The rest of the states lies in shells that aren't named, such as most elements' outer s, or in no orbital, as between the atoms. At the lowest empty state it is so large that the named shells are a poor description. Most metals' empty p shells aren't projected on, so their neighbours' counts and shares take in part of that weight.", "The d shell of Y is wide enough to take in part of the neighbours' states, so its weight in the filled states can be too high.", "The remaining notes are on the crystal's structure and ground state.", "The gap in r²SCAN+U may be too narrow, but a U on Mo or W can also open a gap in a crystal that is really a metal.", "r²SCAN+U can choose the wrong magnetic order, or give one to a crystal that really has none."], "structure": {"cell": {"a": 5.802, "c": 14.71}, "sites": [["Y", "3a", 0, 0, 0], ["Mo", "3b", 0, 0, 0.5], ["F", "18f", 0.0094, 0.4328, 0.2479]], "relaxed_in": "r²SCAN+U (U = 2.7 eV on Mo)", "starting_structure": "a calculated one from the Alexandria database"}, "values": {"filled_shells": {"Y 4d": {"electrons_per_atom": 0.9, "centre_eV": -4.86, "lower_mark_eV": -6.0, "upper_mark_eV": -3.2}, "Mo 4d": {"electrons_per_atom": 3.8, "centre_eV": -2.27, "lower_mark_eV": -5.7, "upper_mark_eV": 0.0}, "F 2p": {"electrons_per_atom": 5.6, "centre_eV": -4.28, "lower_mark_eV": -5.7, "upper_mark_eV": -3.4}}, "shares_within_0.3_eV_of_the_valence_band_top_percent": {"Mo 4d": 70, "F 2p": 27, "Y 4d": 2, "the rest": 2}, "shares_within_0.3_eV_of_the_conduction_band_bottom_percent": {"Mo 4d": 78, "Y 4d": 9, "F 2p": 7, "the rest": 6}, "shares_of_the_highest_filled_state_percent": {"Mo 4d": 68, "F 2p": 29, "the rest": 2}, "shares_of_the_lowest_empty_state_percent": {"Mo 4d": 1, "the rest": 99}}, "ground_state": {"method": "r²SCAN+U", "program": "our DFT code", "energy_above_hull_meV_per_atom": 53, "magnetic_order": "antiferromagnetic"}, "run_times": {"this_property": ["Our DFT code, r²SCAN+U single point with density of states (16 atoms, 5×5×5 k-mesh, 11×11×11 k-mesh for the density of states, spin-polarised): 65 s on 16 vCPUs (AMD EPYC)."]}}